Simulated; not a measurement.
{"formula": "Mg6MnSe8", "space_group": "Fm-3m", "property": "relaxed structure and formation energy", "method": {"name": "r²SCAN", "program": "dft", "known_error": "On compounds other than oxides and halides in our tests, it missed measured formation enthalpies by 0.06 eV per atom and volumes by 1.6% on average. Its competing phases and elements may have used one too. Put on one zero, their energies agreed within 0.13 meV per atom in nine of ten, but about one magnetic run in fifty ended in another state."}, "notes": ["A learned potential took the relaxation's first steps, and DFT finished it. No distortion of lower symmetry was looked for, except any that an order of spins or orbitals brings, so the crystal may be unstable against one.", "The hull is built from a list of measured and predicted phases of these elements, in the same method. Most of those were relaxed by a learned potential and then loosely by DFT, which in a few left the potential's cell as it was.", "In our tests the cohesive energies of 22 transition metals missed by 0.4 eV per atom on average, and a compound carries its elements' errors in proportion.", "A label such as Se1 counts that element's sites, in the structure's order.", "The formation energy is relative to hcp Mg, antiferromagnetic δ-Mn (lower in r²SCAN than its usual form) and trigonal Se.", "Our list of phases has no other structure of this formula, so none was compared.", "Its gap is called direct or indirect in the zone of the magnetic cell, which is twice as large as the crystal's primitive cell and folds its bands.", "r²SCAN can choose the wrong magnetic order, or give one to a crystal that really has none."], "caution": "Some of these results are doubtful; see the notes after them.", "values": {"formation_energy_eV_per_atom": -1.284, "energy_above_hull_meV_per_atom": 29, "cohesive_energy_eV_per_atom": 3.53, "band_gap_eV": 0.48, "gap_is_direct": false, "least_direct_gap_eV": 0.75, "density_g_per_cm3": 4.32, "volume_Å3_per_atom": 21.34, "magnetic_order": "antiferromagnetic", "kind_of_order_is_decided_in_this_method": true, "net_moment_μB_per_formula_unit": 0.0, "dimensions_of_bonding": 3, "is_polar": false, "nearest_neighbours_Å": {"Mn–Se": 2.55, "Mg–Se": 2.71}, "neighbours": {"Mg": "6 Se (2 at 2.71 and 4 at 2.72 Å) [MgSe₆ octahedron, angles 83 to 97°]", "Mn": "6 Se at 2.55 Å [MnSe₆ octahedron]", "Se1": "6 Mg at 2.71 Å", "Se2": "1 Mn at 2.55 Å and 4 Mg at 2.72 Å"}, "shortest_distances_of_other_pairs_Å": {"Mg–Mg": 3.84, "Mg–Mn": 3.84}, "lowest_mixture_of_other_formulas": [{"formula": "MgSe", "space_group": "P6_3mc", "share_of_atoms": 0.8, "formation_energy_eV_per_atom": -1.473, "structure_is_from": "the Materials Project"}, {"formula": "MnSe2", "space_group": "P-3m1", "share_of_atoms": 0.2, "formation_energy_eV_per_atom": -0.675, "structure_is_by_analogy": true}], "energy_above_that_mixture_meV_per_atom": 29}, "structure": {"cell": {"a": 10.858}, "sites": [["Mg", "24d", 0, 0.25, 0.25], ["Mn", "4a", 0, 0, 0], ["Se", "8c", 0.25, 0.25, 0.25], ["Se", "24e", 0.2344, 0, 0]], "relaxed_in": "r²SCAN", "before_relaxation": {"source": "a calculated one from the Alexandria database", "space_group": "Fm-3m", "cell": {"a": 10.933}, "sites": [["Mg", "24d", 0, 0.25, 0.25], ["Mn", "4a", 0, 0, 0], ["Se", "8c", 0.25, 0.25, 0.25], ["Se", "24e", 0.233, 0, 0]]}}, "notes_on_the_results": {"notes": ["Through its 6 Se, Mg shares edges with 8 Mg and 2 Mn, and corners with 6 Mg (Mg–Se–Mg 173 to 180°). Through its 6 Se, Mn shares edges with 12 Mg.", "The MgSe in the mixture lies 11 meV per atom below a measured form, which is in space group Fm-3m (COD 9008673).", "The MnSe₂ in the mixture lies 46 meV per atom below a measured form, which is in space group Pa-3 (COD 1010097).", "Without a U, the gap in r²SCAN of a compound with moments on an open d shell can be several times too narrow."]}, "run_times": {"relaxation_and_ground_state": ["The learned potential PET-OMat, first guess at the structure, which DFT may not use (15 atoms): 11 s on 4 vCPUs (Intel Xeon).", "r²SCAN single point, 4 runs (15 atoms, spin-polarised): from 13 s (3×3×3 k-mesh) to 23 s (128 k-points) on 4 vCPUs (AMD EPYC), summing to 67 s.", "r²SCAN single point, 3 runs (30 atoms, spin-polarised): from 13 s (32 k-points, light settings) to 19 s (64 k-points) on 16 vCPUs (AMD EPYC), summing to 48 s.", "r²SCAN relaxation (15 atoms, 4×4×4 k-mesh, spin-polarised, 5 steps): 8 s on 16 vCPUs (AMD EPYC).", "r²SCAN single point with band energies, 3 runs (30 atoms, 64 k-points, spin-polarised): from 22 s (bands at 12 k-points) to 59 s (bands at 64 k-points) on 16 vCPUs (AMD EPYC), summing to 1.9 min.", "Together these used 51 vCPU-minutes."]}}